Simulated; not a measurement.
{"formula": "La2HfN2Te2", "space_group": "I4/mmm", "property": "infrared spectrum", "method": {"name": "r²SCAN, from the harmonic vibrations at Γ and the Born charges", "program": "dft", "known_error": "In our tests of r²SCAN on 200 measured infrared and Raman lines of 41 crystals, half of the frequencies were within 1.6% and nine in ten within 7%, soft ones worst, but no intensity was compared with a measurement."}, "notes": ["By symmetry, the optical modes are 2A1g + 2Eg, seen in Raman spectra alone; 3A2u + 4Eu, seen in infrared spectra alone; and B2u, seen in neither.", "Only a few kinds of bond are examined in naming a mode's motion, so it may also stretch others.", "The lines are at their harmonic, transverse frequencies. Stability away from Γ wasn't calculated. Intensities are areas, averaged over directions and for a mole of the formula as it's written. A relative one has the largest as 100, and is null where symmetry forbids the line. Brackets give the direction of the field that is absorbed. Only the main shares of the kinetic energy are given.", "The values leave out spin–orbit coupling.", "The remaining notes are on the crystal's structure and ground state.", "With spin–orbit coupling a gap in r²SCAN is usually too narrow, so it needn't be nearer the real one than the gap without."], "caution": "Some of these results are doubtful; see the notes after them.", "structure": {"cell": {"a": 4.319, "c": 17.189}, "sites": [["La", "4e", 0, 0, 0.3997], ["Hf", "2a", 0, 0, 0], ["N", "4c", 0, 0.5, 0], ["Te", "4e", 0, 0, 0.1747]], "relaxed_in": "r²SCAN", "starting_structure": "a calculated one from the Alexandria database"}, "values": {"infrared_active_lines": 7, "strongest_line_cm-1": 35, "its_intensity_km_per_mol": 5878, "total_intensity_km_per_mol": 11643, "highest_polar_longitudinal_frequency_cm-1": 564, "lines": [{"frequency_cm-1": 35, "symmetry": "Eu (⊥ c)", "relative_intensity": 100, "raman_active": false, "kinetic_energy": "N 90%"}, {"frequency_cm-1": 65, "symmetry": "Eg", "relative_intensity": null, "raman_active": true, "kinetic_energy": "Te 52%, La 48%"}, {"frequency_cm-1": 87, "symmetry": "A2u (∥ c)", "relative_intensity": 5, "raman_active": false, "kinetic_energy": "La 62%, Te 26%"}, {"frequency_cm-1": 100, "symmetry": "Eu (⊥ c)", "relative_intensity": 12, "raman_active": false, "kinetic_energy": "Te 55%, Hf 41%"}, {"frequency_cm-1": 120, "symmetry": "A2u (∥ c)", "relative_intensity": 3, "raman_active": false, "kinetic_energy": "Hf 63%, Te 37%"}, {"frequency_cm-1": 123, "symmetry": "A1g", "relative_intensity": null, "raman_active": true, "kinetic_energy": "Te 76%, La 24%"}, {"frequency_cm-1": 125, "symmetry": "Eg", "relative_intensity": null, "raman_active": true, "kinetic_energy": "La 52%, Te 48%"}, {"frequency_cm-1": 143, "symmetry": "B2u", "relative_intensity": null, "raman_active": false, "kinetic_energy": "N 100%"}, {"frequency_cm-1": 146, "symmetry": "Eu (⊥ c)", "relative_intensity": 3, "raman_active": false, "kinetic_energy": "La 48%, Hf 34%"}, {"frequency_cm-1": 163, "symmetry": "A1g", "relative_intensity": null, "raman_active": true, "kinetic_energy": "La 76%, Te 24%"}, {"frequency_cm-1": 345, "symmetry": "A2u (∥ c)", "relative_intensity": 28, "raman_active": false, "kinetic_energy": "N 95%"}, {"frequency_cm-1": 504, "symmetry": "Eu (⊥ c)", "relative_intensity": 47, "raman_active": false, "kinetic_energy": "N 99%", "motion": "stretches Hf–N"}]}, "ground_state": {"method": "r²SCAN", "program": "dft", "energy_above_hull_meV_per_atom": 73, "magnetic_order": "none"}, "notes_on_the_results": {"notes": ["The Born charges, as means over directions and each element's atoms, are 4.14 for La, 6.21 for Hf, −4.72 for N and −2.52 for Te. A line's dipole needn't follow from the mean Born charges, since their principal values run from −6.48 to −3.48 for N.", "The polar mode at 35 cm⁻¹ is so soft that a small error in the forces would move it far.", "The remaining notes are on the crystal's structure and ground state.", "Without spin–orbit coupling, a narrow gap in r²SCAN of a compound of Sb, Te, Hg or Tl can be too wide as well as too narrow."]}, "run_times": {"this_property": ["r²SCAN DFPT Γ-point phonons, permittivity and Born charges with their ground state (7 atoms, 147 k-points, further k-points of its own for the field's response): 23 s on 16 vCPUs (AMD EPYC).", "r²SCAN DFPT Γ-point phonons with their ground state (7 atoms, 512 k-points): 59 s on 16 vCPUs (Intel Xeon).", "Together these used 22 vCPU-minutes."]}}